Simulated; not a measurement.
{"formula": "Fr3Lu(PO4)2", "space_group": "P-3m1", "property": "point defect", "of": {"defect": "interstitial H"}, "method": {"name": "HSE06 supercell at one k-point, with the atoms held where r²SCAN left them after a search in PBEsol, and corrected for its size", "program": "VASP 6.6.1, with our DFT code for the band gap and the permittivities, and pydefect 0.10.1 for the correction", "known_error": "Hydrogen's levels were 0.09 eV from measured ones on average in eight semiconductors, though in wide gaps it came out deep where a shallow state is also seen."}, "notes": ["Charges from +1 to −1 were calculated, in a supercell of 56 atoms whose images lie 10.5 Å apart. There, at one mean-value k-point, away from Γ, VASP relaxed twelve defect structures with PBEsol, and then, with r²SCAN, the best at each charge that the defect held. A relaxation stops, often at its first step in the second functional, once it is predicted to gain under 4 meV more in the first or 8 meV in the second, and that gain is counted. One that runs out of steps may have up to 50 meV left. The size correction (after Kumagai and Oba) uses a static permittivity of 9.5 to 11.4 by axis.", "VASP then ran HSE06 on three of the defect's structures and on the perfect cell, with the atoms held. Those are the states that were stable in r²SCAN or might become so, and the hybrid hasn't tested any other charge. The valence-band top is the perfect cell's highest level, moved by r²SCAN's step from its k-point to the true top, and the gap of 6.1 eV is HSE06's by our DFT code. These values leave out spin–orbit coupling, which hardly changes the ground state's gap.", "Only its likeliest places were calculated, so a lower one may have been missed. Only the nearest neighbours are listed, so longer bonds may be left out.", "The remaining notes are on the crystal's structure and ground state.", "Nearly all the compounds of Fr from which the hull is built are copies of like elements' compounds, so a missing competing phase is likelier than usual.", "The gap in r²SCAN is typically 20 to 30% too narrow, by our tests."], "caution": "Some of these results are doubtful; see the notes after them.", "values": {"host_band_gap_eV": 6.08, "stable_charges": [1, -1], "transition_levels": [{"charges": "+1/-1", "above_valence_band_eV": 4.37, "below_conduction_band_eV": 1.71}]}, "structure": {"cell": {"a": 5.768, "c": 8.76}, "sites": [["Fr", "1a", 0, 0, 0], ["Fr", "2d", "1/3", "2/3", 0.2264], ["Lu", "1b", 0, 0, 0.5], ["P", "2d", "1/3", "2/3", 0.6967], ["O", "2d", "1/3", "2/3", 0.8714], ["O", "6i", 0.1865, 0.8135, 0.6382]], "relaxed_in": "r²SCAN", "starting_structure": "a guess, made by putting other elements into a known structure and scaling its cell"}, "ground_state": {"method": "r²SCAN", "program": "our DFT code", "energy_above_hull_meV_per_atom": 0, "magnetic_order": "none"}, "notes_on_the_results": {"notes": ["As the Fermi level rises through the gap, the defect's charge goes from +1 to −1. (+1/−1) lies 4.37 eV above the valence-band top and 1.71 eV below the conduction-band bottom. It takes more than one electron at once (negative U), and there the charge 0 lies 0.72 eV higher.", "Counting from the valence-band top, the study from r²SCAN's energies, in the same gap, has (+1/−1) at 4.35 eV.", "At a charge of +1, it has 1 O at 1.02 Å. At a charge of −1, it has 3 O at 2.70 to 3.27 Å, 4 Fr at 2.74 Å and 2 P at 3.20 to 3.27 Å, and 3 O atoms have moved 0.6 to 0.8 Å off their sites.", "HSE06 often makes so wide a gap too narrow, by a few tenths of an eV or, in the widest, by over 2 eV, so levels may lie further from one edge or both than is given, and one just inside the true gap may be missed."]}, "run_times": {"this_property": ["Our DFT code, r²SCAN single point (14 atoms, 48 k-points): 12 s on 4 vCPUs (Intel Xeon).", "Our DFT code, HSE06 single point with band energies (14 atoms, 36 k-points, bands at 2 k-points): 2.6 min on 16 vCPUs (Intel Xeon).", "Our DFT code, r²SCAN single point with band energies (14 atoms, 100 k-points, bands at 4 k-points): 16 s on 4 vCPUs (Intel Xeon).", "Our DFT code, r²SCAN DFPT Γ-point phonons, permittivity and Born charges with their ground state (14 atoms, 48 k-points, 4×4×4 k-mesh for the field's response in a reduced basis): 3.2 min on 16 vCPUs (AMD EPYC).", "pydefect, finite-size charge corrections, 14 runs: 2 to 4 s each on 4 vCPUs, summing to 33 s.", "Its runs, timed or not, include those on the perfect crystal, and the semilocal search for the defect's structures."]}}